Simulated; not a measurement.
{"material": "amorphous SiO₂/largely crystalline HfO₂ with an oxide layer of 50% Ra and 50% Zr, at 10.9×10¹⁴ cations/cm²", "family": "thinner and thicker dipole layers between amorphous silica and largely crystalline hafnia", "design": {"dopant": "Ra", "codopant": "Zr", "share": 50, "cations": 12}, "added_cations_1e14_per_cm2": {"Ra": 5.44, "Zr": 5.44}, "method": "Learned potentials made this structure. NEP89 quenched the two films, and PET-MAD relaxed them, and then, with every mass set to 25 u, melted the middle of the stack at 5000 K, held it at 3200 K for 4.5 ps, cooled it to 1400 K in 9 ps and then to 100 K, and relaxed it. r²SCAN at 500 eV (PAW, Γ point, dipole correction) then relaxed it for up to 12 steps, towards 0.12 eV/Å. Atoms tagged 0 stayed where the potentials put them, and those tagged 2 moved as one body. The undoped stacks' and crystalline oxides' values were calculated beforehand in the DFT code, with the same PAW files. A threshold shift is the vacuum step of a blank, which is the same stack with a layer of HfO₂, less this stack's. The blank's layer has as many cations as this one. What HSE06 adds to the blank is taken from a blank with eight. No cell was tested for whether bonds still join the silica to the hafnia.", "check_against_measurements": "At this dose the method failed its check. With La, Al and Y, mean shifts from the blank were 0.37 V off, where predicting no shift gives 0.29, though the three came out in the measured order. From the stack with no layer, which wasn't the check's zero, they were 0.20 V off. The measured values were interpolated or scaled from other doses, and the other elements and quantities are unchecked at this one. No measured shift was compared for Ra. No measured shift was compared for Zr.", "limits": "There is no silicon channel, gate metal or fixed charge, and the layer was put at the interface by hand. The potentials have no explicit long-range electrostatics. PET-MAD's energies favour large dipoles more than r²SCAN's do, so it probably exaggerates differences between layers. The slab's free faces can set its gap. The melt's height is fixed by an assumed volume for each oxide, which the added thickness mostly repeats.", "note": "This is one small glass. Its step scatters from glass to glass by 0.6 to 1.2 V, depending on the layer, so only the mean of many is a prediction. A state's shares are as the DFT code divides it among the atoms, and another division would give other shares.", "zero_of_the_shifts": "The blank only adds HfO₂ to HfO₂, which should shift nothing, yet its vacuum step lies 0.41 ± 0.05 V from that of the stack with no layer, for an unknown cause. So the zero of these shifts is unsure by about that much, and those from the blank were mostly more negative than the measured ones.", "threshold_shift_of_all_cells_V": {"mean": -0.946, "standard_error": 0.072, "cells": 127, "mean_from_the_stack_with_no_layer": -0.534}, "r2SCAN": {"vacuum_step_hafnia_less_silica_eV": -0.07, "slab_gap_eV": 3.681, "highest_filled_state_shares": {"O": 0.95, "Si": 0.0, "Hf": 0.05, "Ra": 0.0, "Zr": 0.0}, "lowest_empty_state_shares": {"O": 0.44, "Si": 0.05, "Hf": 0.05, "Ra": 0.03, "Zr": 0.44}, "threshold_shift_V": -1.673, "largest_force_left_eV_per_angstrom": 0.472, "dopants": {"Ra": {"effective_coordination_number": 6.69, "oxygen_bond_angstrom": 2.851, "share_of_its_oxygens_on_Si": 0.18, "share_of_its_oxygens_on_Hf": 0.72}, "Zr": {"effective_coordination_number": 5.22, "oxygen_bond_angstrom": 2.074, "share_of_its_oxygens_on_Si": 0.5, "share_of_its_oxygens_on_Hf": 0.38}}, "Si_O_Si_bridges": 41, "oxygens_on_one_Si": 14, "O_O_bonds": 0}, "structure_from_the_learned_potentials": {"cell_angstrom": [10.5, 10.5, 31.0], "elements": "O O O O Si O O Si Si Si O O Si O O O O Si Si O O O O O Si Si O Si O O O O O Si Si Si O Si Si Si Si O O O O O O Si O O O O O O O O O O Si Si Si O O Si O O Si O O O Si O O O O O Hf O O Hf O O O O Hf O O O O O O O Hf O Hf O Hf O O Hf O O Hf Hf Hf Hf O Hf Hf O O Hf O O Hf O O O O O O Hf Hf O Hf O O O O O Hf Hf Hf O O Hf O Hf O O Hf O O O O O Ra O O O O O O O Ra Ra O Zr Ra O Ra Ra Zr Zr O O O O O O Zr O Zr Zr", "tags": "101101000001100010010001011001010111111110001101100101011110111010010001211112222122122111112211122211121112211212122121211121121212222212211222111111111111111111111111111111", "positions_angstrom": [[2.849, 8.03, 9.484], [8.428, 9.501, 7.287], [1.369, 2.394, 9.385], [6.074, 3.732, 15.067], [6.46, 1.243, 5.81], [7.334, 6.039, 10.405], [7.334, 5.438, 5.528], [0.918, 10.482, 6.325], [5.293, 10.36, 8.055], [8.407, 6.592, 5.986], [3.147, 2.494, 5.894], [3.722, 6.658, 11.926], [7.151, 7.595, 10.798], [2.041, 4.934, 5.864], [6.105, 4.55, 7.777], [6.341, 0.931, 7.403], [5.161, 10.41, 9.666], [0.314, 2.493, 8.137], [7.405, 8.448, 7.982], [2.78, 0.091, 14.099], [0.814, 1.424, 7.047], [8.409, 8.034, 5.155], [5.873, 8.886, 7.594], [4.457, 5.574, 9.655], [0.693, 5.272, 6.732], [5.129, 9.603, 11.062], [6.175, 10.23, 12.137], [3.574, 0.929, 5.939], [9.287, 2.164, 8.53], [5.179, 2.907, 9.78], [3.861, 0.274, 7.414], [3.669, 9.753, 11.76], [2.281, 0.068, 5.427], [1.414, 8.905, 9.053], [6.783, 6.869, 16.054], [4.296, 5.352, 12.793], [7.065, 2.291, 12.636], [0.593, 6.308, 9.476], [8.783, 2.086, 10.076], [8.5, 4.981, 10.752], [3.194, 0.558, 12.634], [7.872, 6.982, 7.478], [10.147, 10.115, 5.376], [5.003, 0.852, 5.141], [5.57, 8.054, 10.878], [0.271, 7.89, 9.637], [0.218, 3.897, 7.396], [7.452, 0.747, 12.233], [4.388, 1.604, 12.732], [9.927, 5.966, 5.96], [1.153, 6.205, 7.959], [1.169, 6.42, 15.798], [7.592, 0.254, 5.15], [6.717, 8.468, 15.616], [3.555, 4.084, 7.904], [7.85, 0.894, 10.635], [3.594, 4.077, 12.036], [8.016, 3.502, 10.266], [1.088, 1.256, 10.522], [6.264, 4.364, 6.146], [3.33, 6.578, 10.288], [1.276, 10.271, 9.939], [9.855, 5.377, 9.916], [4.898, 4.13, 8.818], [10.119, 1.806, 11.027], [6.743, 2.852, 5.696], [3.355, 4.049, 6.279], [1.845, 5.848, 10.414], [0.94, 9.397, 7.529], [4.732, 4.597, 5.59], [8.635, 9.6, 5.678], [7.687, 8.508, 9.575], [4.578, 9.586, 24.044], [3.749, 2.464, 19.638], [2.862, 4.762, 17.28], [1.753, 4.835, 19.462], [4.288, 2.545, 21.535], [7.347, 0.84, 25.804], [2.049, 9.585, 23.838], [0.807, 2.587, 25.426], [7.346, 7.842, 25.815], [3.378, 4.166, 22.138], [7.346, 4.335, 25.81], [4.903, 4.341, 25.852], [2.271, 3.1, 18.521], [4.903, 7.835, 25.855], [4.582, 2.589, 24.039], [8.707, 7.973, 22.044], [6.173, 4.02, 17.848], [8.518, 4.3, 22.253], [9.412, 5.548, 20.017], [5.301, 6.401, 16.416], [6.052, 2.587, 25.433], [9.825, 9.586, 24.047], [9.658, 6.347, 15.931], [7.647, 6.335, 14.714], [9.692, 1.429, 18.87], [4.905, 0.839, 25.855], [7.298, 6.095, 23.855], [6.05, 9.586, 25.436], [7.858, 6.307, 17.181], [6.174, 8.611, 20.98], [2.648, 9.514, 18.276], [0.801, 6.087, 25.429], [7.524, 2.501, 21.706], [10.23, 9.318, 17.065], [5.927, 3.554, 21.32], [3.464, 7.837, 24.324], [6.046, 6.088, 25.436], [6.902, 5.726, 19.95], [3.467, 0.792, 22.222], [8.711, 7.839, 24.337], [3.576, 9.802, 19.968], [7.296, 9.588, 23.851], [8.142, 6.094, 21.379], [4.58, 6.089, 24.036], [10.159, 4.341, 25.857], [0.818, 2.174, 19.88], [2.1, 7.84, 25.802], [6.156, 0.798, 21.492], [9.827, 6.09, 24.043], [8.128, 4.624, 18.584], [7.747, 9.737, 21.485], [10.134, 4.835, 17.358], [3.466, 4.338, 24.321], [8.987, 0.284, 17.223], [8.77, 0.888, 22.274], [2.053, 2.59, 23.838], [0.954, 1.974, 17.334], [2.1, 4.334, 25.795], [4.586, 9.601, 21.654], [3.468, 0.837, 24.321], [8.714, 4.339, 24.336], [10.16, 0.838, 25.855], [9.829, 2.591, 24.043], [0.805, 9.585, 25.428], [3.588, 8.01, 22.185], [8.717, 0.838, 24.333], [2.1, 0.835, 25.792], [2.715, 7.563, 18.133], [1.378, 6.07, 17.85], [2.05, 6.094, 23.842], [10.158, 7.835, 25.859], [7.302, 2.593, 23.849], [1.153, 2.421, 14.818], [2.001, 1.368, 11.841], [6.212, 1.175, 17.628], [1.469, 9.817, 16.314], [0.723, 10.015, 18.794], [3.842, 5.436, 14.318], [8.691, 10.422, 19.894], [10.266, 7.448, 17.731], [8.374, 10.492, 13.312], [5.875, 4.853, 12.577], [0.704, 4.156, 21.693], [3.264, 7.887, 15.065], [8.734, 2.8, 17.613], [10.031, 3.032, 15.995], [0.923, 10.23, 21.537], [8.826, 4.802, 12.305], [4.378, 6.102, 20.442], [1.058, 4.113, 12.808], [7.71, 4.047, 13.971], [5.3, 3.024, 11.754], [3.674, 2.482, 16.71], [8.557, 2.476, 14.84], [7.881, 7.87, 12.204], [9.564, 8.344, 15.215], [8.433, 2.8, 19.96], [3.851, 10.356, 16.987], [4.785, 4.358, 16.41], [9.666, 4.692, 14.786], [8.003, 8.656, 14.015], [2.386, 1.172, 15.823]]}, "structure_after_r2SCAN": {"cell_angstrom": [10.5, 10.5, 31.0], "elements": "O O O O Si O O Si Si Si O O Si O O O O Si Si O O O O O Si Si O Si O O O O O Si Si Si O Si Si Si Si O O O O O O Si O O O O O O O O O O Si Si Si O O Si O O Si O O O Si O O O O O Hf O O Hf O O O O Hf O O O O O O O Hf O Hf O Hf O O Hf O O Hf Hf Hf Hf O Hf Hf O O Hf O O Hf O O O O O O Hf Hf O Hf O O O O O Hf Hf Hf O O Hf O Hf O O Hf O O O O O Ra O O O O O O O Ra Ra O Zr Ra O Ra Ra Zr Zr O O O O O O Zr O Zr Zr", "tags": "101101000001100010010001011001010111111110001101100101011110111010010001211112222122122111112211122211121112211212122121211121121212222212211222111111111111111111111111111111", "positions_angstrom": [[2.832, 8.067, 9.461], [8.428, 9.501, 7.287], [1.375, 2.408, 9.364], [6.145, 4.252, 15.181], [6.46, 1.243, 5.81], [7.334, 6.136, 10.416], [7.334, 5.438, 5.528], [0.918, 10.482, 6.325], [5.293, 10.36, 8.055], [8.407, 6.592, 5.986], [3.147, 2.494, 5.894], [3.688, 6.787, 11.88], [7.19, 7.7, 10.838], [2.041, 4.934, 5.864], [6.105, 4.55, 7.777], [6.341, 0.931, 7.403], [5.148, 10.429, 9.663], [0.314, 2.493, 8.137], [7.405, 8.448, 7.982], [2.759, 0.372, 14.134], [0.814, 1.424, 7.047], [8.409, 8.034, 5.155], [5.873, 8.886, 7.594], [4.432, 5.596, 9.632], [0.693, 5.272, 6.732], [5.129, 9.695, 11.114], [6.178, 10.33, 12.186], [3.574, 0.929, 5.939], [9.287, 2.164, 8.53], [5.188, 2.961, 9.824], [3.861, 0.274, 7.414], [3.669, 9.846, 11.824], [2.281, 0.068, 5.427], [1.407, 8.948, 9.073], [6.681, 7.21, 16.055], [4.252, 5.553, 12.852], [7.016, 2.453, 12.687], [0.587, 6.345, 9.469], [8.77, 2.161, 10.08], [8.502, 5.07, 10.736], [3.195, 0.703, 12.644], [7.872, 6.982, 7.478], [10.147, 10.115, 5.376], [5.003, 0.852, 5.141], [5.612, 8.154, 10.945], [0.261, 7.923, 9.627], [0.218, 3.897, 7.396], [7.406, 0.918, 12.268], [4.43, 1.701, 12.604], [9.927, 5.966, 5.96], [1.153, 6.205, 7.959], [1.113, 6.825, 15.808], [7.592, 0.254, 5.15], [6.642, 8.822, 15.584], [3.555, 4.084, 7.904], [7.788, 1.022, 10.661], [3.573, 4.222, 12.166], [8.03, 3.591, 10.244], [1.072, 1.312, 10.537], [6.264, 4.364, 6.146], [3.31, 6.612, 10.278], [1.248, 10.314, 9.952], [9.839, 5.426, 9.862], [4.898, 4.13, 8.818], [10.104, 1.87, 11.017], [6.743, 2.852, 5.696], [3.355, 4.049, 6.279], [1.827, 5.878, 10.409], [0.94, 9.397, 7.529], [4.732, 4.597, 5.59], [8.635, 9.6, 5.678], [7.698, 8.562, 9.558], [4.057, 10.048, 24.258], [3.137, 2.987, 19.926], [2.722, 4.982, 17.467], [1.444, 5.532, 19.648], [3.788, 2.992, 21.78], [6.826, 1.302, 26.018], [1.528, 10.047, 24.052], [0.286, 3.049, 25.64], [6.826, 8.305, 26.029], [2.875, 4.608, 22.383], [6.826, 4.798, 26.024], [4.383, 4.803, 26.066], [1.666, 3.652, 18.892], [4.383, 8.297, 26.069], [4.062, 3.051, 24.253], [8.226, 8.411, 22.24], [5.823, 4.39, 17.881], [8.021, 4.746, 22.43], [8.893, 5.953, 20.164], [5.176, 6.798, 16.337], [5.531, 3.049, 25.646], [9.305, 10.048, 24.261], [9.621, 6.657, 16.058], [7.59, 6.693, 14.735], [9.091, 1.828, 19.106], [4.384, 1.301, 26.069], [6.777, 6.558, 24.069], [5.53, 10.048, 25.65], [7.704, 6.63, 17.223], [5.664, 8.996, 21.286], [2.423, 10.072, 18.376], [0.281, 6.549, 25.642], [7.008, 2.946, 21.901], [10.081, 9.731, 17.193], [5.419, 4.024, 21.61], [2.943, 8.299, 24.538], [5.526, 6.55, 25.65], [6.396, 6.093, 20.084], [2.94, 1.244, 22.448], [8.19, 8.301, 24.551], [3.077, 10.182, 20.206], [6.776, 10.05, 24.065], [7.638, 6.52, 21.503], [4.06, 6.551, 24.25], [9.638, 4.803, 26.071], [0.166, 2.726, 19.985], [1.579, 8.302, 26.016], [5.641, 1.239, 21.787], [9.306, 6.553, 24.257], [7.572, 4.971, 18.752], [7.221, 10.177, 21.712], [10.26, 5.156, 17.369], [2.946, 4.8, 24.534], [8.836, 0.739, 17.327], [8.255, 1.338, 22.475], [1.533, 3.052, 24.052], [1.038, 2.477, 17.365], [1.58, 4.796, 26.009], [4.073, 10.063, 21.885], [2.948, 1.299, 24.535], [8.194, 4.801, 24.549], [9.639, 1.301, 26.069], [9.309, 3.053, 24.257], [0.285, 10.047, 25.642], [3.012, 8.503, 22.421], [8.196, 1.3, 24.546], [1.579, 1.297, 26.006], [2.661, 8.111, 18.087], [1.4, 6.55, 17.867], [1.53, 6.556, 24.056], [9.637, 8.297, 26.073], [6.782, 3.055, 24.063], [0.878, 2.685, 14.827], [1.992, 1.464, 11.832], [6.316, 1.73, 16.503], [1.297, 10.22, 16.408], [0.452, 10.409, 18.918], [3.732, 5.759, 14.338], [8.191, 10.776, 20.083], [10.189, 7.805, 17.809], [8.364, 10.711, 13.341], [5.835, 5.097, 12.627], [0.26, 4.786, 22.005], [3.189, 8.343, 15.143], [8.532, 3.302, 17.739], [9.96, 3.385, 16.15], [0.451, 10.369, 21.684], [8.856, 4.94, 12.28], [3.89, 6.565, 20.753], [1.004, 4.407, 12.927], [7.699, 4.386, 14.035], [5.288, 3.231, 11.802], [3.761, 2.95, 15.755], [8.409, 2.799, 15.002], [7.993, 8.018, 12.185], [9.466, 8.67, 15.322], [7.756, 3.169, 20.052], [3.604, 11.103, 17.221], [4.509, 4.784, 16.369], [9.587, 5.013, 14.859], [7.99, 8.853, 14.034], [2.309, 1.622, 15.822]]}, "run_times": ["melt and quench of 2 cells with the learned potential PET-MAD, 64 runs (174 atoms): 2,303 to 6,166 s each on 4 vCPUs (AMD EPYC, Intel Xeon).", "r²SCAN relaxation, 127 runs (174 atoms): 258 to 2,136 s each on 16 vCPUs (AMD EPYC, Intel Xeon).", "HSE06 single point, 4 runs (174 atoms): 678 to 1,135 s each on 16 vCPUs (AMD EPYC)."]}